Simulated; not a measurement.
{"step": "Ru(EtCp)(dmpd)* + O* → Ru(EtCp)* + CH3C(CH2)CHC(CH2)(CH3)O*", "abbreviations": {"dmpd": "2,4-dimethylpentadienyl, C7H11", "EtCp": "ethylcyclopentadienyl, C7H9"}, "face": "Ru(10-15)", "about": "Part of a network of reactions for the thermal atomic layer deposition of Ru on itself. The slab was cut from the crystal at rev-vdW-DF2's lattice (a = 2.711, c = 4.276 Å), and is 7.2 Å thick, with its lowest 50% of atoms held. It has narrow (0001) terraces, between steps of both close-packed sorts. In rev-vdW-DF2's tests of this slab with Cl, CO and an adatom, a finer k-mesh than the energies' moved an energy of adsorption by up to 0.01 eV (0.6%), a wider cell (where the site was the same) by 0.01 eV (0.6%), and more held layers by 0.13 eV (7.0%), where the percentages are of those energies' mean size.", "method": "Plane-wave PAW DFT in our DFT code. rev-vdW-DF2 made the structures and vibrations, from starts that learned potentials proposed, and r²SCAN+rVV10, optB88-vdW and RPBE are single points on those structures. optB88-vdW is close kin to rev-vdW-DF2, so their agreement shows little, and RPBE has no dispersion, so it binds large fragments too weakly. A star marks what is adsorbed. Each fragment is alone in its cell on a clean face, where a film that grows is crowded and rough. Energies are electronic, with no zero-point energy unless they say so. The slab is Ru100, with its lowest 50 atoms held, in a cell of 1.69 nm² by 25 Å, with a dipole correction. Its k-mesh is 2×2 shifted for structures and 2×2 shifted for energies, which are extrapolated from a Gaussian smearing of 0.2 eV. Each energy had a search for lower electronic states. rev-vdW-DF2's also tested for a magnet, and the other methods have spin only where it found one. Wavenumbers are with the slab held still, so by the reduced mass the stretch of a bond to one of its atoms is too low, by up to about half where that atom is much the lighter. Reactants and products are each at their lowest found, and apart, from runs that aren't among those timed here. For a metal complex that any cycle doses, a whole silane, H2, O2, O3 and N2O, that is only among the forms in which it lands from the gas. Atoms count as bonded within 1.22 times the sum of their covalent radii plus 0.1 Å, and hollows of different stacking aren't told apart.", "search": "The learned potential PET-MAD began 64 scans, and refined the lowest. Another learned potential climbed from 32 copies of the lowest tops. A second search began from a low pose of Ru(EtCp)(dmpd)* that DFT had relaxed. DFT tried 2 of the lowest paths, and a lower one may exist. Moves between sites and conformers are taken to be faster than the step. One calculator jumped between all these structures, which is the likely cause of any warning on its trajectory's energy.", "known_errors": ["Against 15 barriers of small molecules on Ru, Rh, Ir and NiAl, derived from measurements (three are those of functionals that match molecular beams, one of them RPBE), the mean absolute error was 0.41 eV (46% of the mean size) in rev-vdW-DF2, 0.50 (55%) in r²SCAN+rVV10, 0.35 (39%) in optB88-vdW and 0.16 (18%) in RPBE. On average rev-vdW-DF2 put the 7 from the gas 0.56 eV (77%) too low, the 5 splittings on the surface 0.29 eV (31%) too low and the 3 recombinations 0.28 eV (22%) too high. In rev-vdW-DF2, 29 differences between them of over 0.2 eV (0.87 on average) were 58% off, and 86% had the right sign. So rev-vdW-DF2 missed our pass mark (0.2 eV and 25%, with differences under 50% off and 85% right in sign). RPBE met it. Trends between faces are barely tested. No measured case had a halogen, a precursor or a large ligand, or was on Mo or a silicide.", "In all 26 whole reactions that were checked against tabulated enthalpies (of metal halides, carbonyls and RuO₄), all four methods put the way from the gaseous precursor to the film too far uphill, by a mean 1.6 to 1.9 eV a molecule (47% to 57% of the mean size). Their spread doesn't show this error, and how it's shared among the steps is unknown.", "A random 162 steps were searched again on PET-MAD alone, about three times as hard and from another seed. In rev-vdW-DF2 its top was over 0.1 eV lower (about 14% of a typical barrier) in 24, and that much higher in 11. Only 10 of the lower ones were converged saddles that lead to the products, and those were at most 0.5 eV lower.", "As a test of the program alone, VASP made r²SCAN+rVV10 single points on the same structures for 1099 steps of smaller fragments without spin. Its barriers differed from our DFT code's by a mean 0.004 eV (0.6% of their mean size), and by at most 0.03."], "outcome": "The top is a saddle that was converged on DFT's forces, with a negative curvature along its mode. DFT relaxations from its two sides gave the structures before and after it. Those could stop at 0.05 eV/Å, so either may be a shelf and no true minimum. It's the highest point of a path of several stages, not all of which DFT followed.", "reaction_energy_eV": {"r²SCAN+rVV10": -0.75, "optB88-vdW": -0.47, "RPBE": -0.12, "signs": "agree"}, "in_rev-vdW-DF2": {"apart": {"Ru(EtCp)(dmpd)*": "Ru to 3 Ru; C to 1 Ru (×4)", "O*": "O to 2 Ru", "Ru(EtCp)*": "Ru to 5 Ru; C to 1 Ru (×4)", "CH3C(CH2)CHC(CH2)(CH3)O*": "C to 2 Ru; C to 1 Ru (×3); O to 1 Ru"}, "along_the_path": {"before": {"eV_against_the_top_on_the_structures_mesh": -1.6, "parting_Ru1–C13_Å": 2.19, "forming_C5–O36_Å": 2.78, "bonded": "Ru to 5 Ru; C to 1 Ru (×3); C to 2 Ru; O to 3 Ru"}, "top": {"eV_against_the_top_on_the_structures_mesh": 0.0, "parting_Ru1–C13_Å": 2.22, "forming_C5–O36_Å": 1.76, "bonded": "Ru to 4 Ru; C to 2 Ru (×2); C to 1 Ru; O to 3 Ru"}, "after": {"eV_against_the_top_on_the_structures_mesh": -0.13, "parting_Ru1–C13_Å": 2.23, "forming_C5–O36_Å": 1.48, "bonded": "Ru to 4 Ru; C to 2 Ru (×2); C to 1 Ru; O to 2 Ru"}}, "at_the_top": {"bonds_to_the_slab_Å": {"Ru1–Ru(s)": [2.6, 2.95, 2.99, 3.06], "C2–Ru(s)": [2.21, 2.39], "C5–Ru(s)": [2.32], "C10–Ru(s)": [2.25, 2.28], "O36–Ru(s)": [2.13, 2.14, 2.2]}, "own_bonds_Å": {"C2–C5": 1.49, "C5–C6": 1.51, "C5–C10": 1.53, "Ru1–C12": 2.34, "C10–C12": 1.51, "Ru1–C13": 2.22, "C12–C13": 1.42, "C12–C16": 1.52, "C20–C24": 1.53, "Ru1–C27": 2.3, "C24–C27": 1.5, "Ru1–C28": 2.24, "C27–C28": 1.42, "Ru1–C30": 2.26, "C28–C30": 1.44, "Ru1–C32": 2.32, "C30–C32": 1.42, "Ru1–C34": 2.31, "C27–C34": 1.44, "C32–C34": 1.44, "C5–O36": 1.76}, "bader_charge_e": -0.97, "bader_charges_e": {"Ru1": 0.37, "C2": -0.27, "C5": 0.18, "C6": 0.05, "C10": -0.24, "C12": -0.06, "C13": -0.16, "C16": 0.03, "C20": 0.02, "C24": 0.05, "C27": -0.09, "C28": -0.09, "C30": -0.09, "C32": -0.1, "C34": -0.14, "O36": -0.85}, "work_function_eV": {"clean": 4.87, "with_it": 3.68}, "d_band_centre_of_the_bonded_atoms_when_clean_eV": -1.46, "largest_move_of_a_slab_atom_Å": 0.08, "wavenumbers_cm-1": "392i 42 50 58 65 95 107 109 127 141 163 178 192 201 221 225 231 256 268 279 289 308 322 346 356 367 372 407 426 434 440 467 484 541 556 584 615 635 710 719 745 764 808 818 825 853 877 883 888 889 920 941 954 965 981 988 998 1012 1013 1029 1035 1038 1054 1112 1172 1183 1192 1208 1231 1258 1278 1303 1336 1341 1344 1348 1350 1371 1377 1399 1404 1418 1422 1425 1435 1441 1451 1458 2582 2703 2753 2833 2875 2919 2936 2949 2968 2975 3003 3018 3021 3026 3032 3054 3067 3076 3142 3169", "structure_Å": "Ru1 0.00 0.00 1.43; C2 3.92 -3.41 1.81; H3 2.96 -3.84 2.15; H4 4.78 -4.04 2.15; C5 4.11 -1.97 2.16; C6 4.97 -1.59 3.34; H7 5.13 -0.50 3.35; H8 4.48 -1.89 4.27; H9 5.94 -2.09 3.27; C10 2.87 -1.14 1.82; H11 3.17 -0.08 2.05; C12 1.54 -1.44 2.45; C13 0.49 -2.14 1.78; H14 0.75 -2.65 0.84; H15 -0.27 -2.64 2.38; C16 1.61 -1.59 3.97; H17 2.14 -2.54 4.17; H18 0.63 -1.66 4.44; H19 2.19 -0.79 4.45; C20 -0.01 4.37 3.21; H21 -0.74 4.64 2.42; H22 -0.57 4.26 4.15; H23 0.69 5.21 3.31; C24 0.73 3.08 2.85; H25 1.34 3.30 1.92; H26 1.50 2.84 3.61; C27 -0.18 1.90 2.72; C28 -0.10 0.74 3.54; H29 0.67 0.59 4.29; C30 -1.25 -0.09 3.31; H31 -1.48 -1.02 3.81; C32 -2.06 0.56 2.35; H33 -3.03 0.22 1.99; C34 -1.40 1.77 1.95; H35 -1.81 2.51 1.27; O36 5.22 -1.40 0.91; Ru(s) 0.20 0.52 -1.50; Ru(s) -1.11 -1.70 -0.86; Ru(s) 0.92 2.44 0.05; Ru(s) 2.21 0.09 0.06; Ru(s) 3.46 -2.31 -0.05; Ru(s) 4.78 -4.75 0.03; Ru(s) 4.77 -0.12 -0.74; Ru(s) 6.03 -2.50 -0.74"}}, "notes": ["Whatever has over nine atoms other than H is in a wider cell than the rest. Each energy is taken against its own cell's clean slab."], "notes_on_the_results": {"doubts": ["Ru(EtCp)* has a ring that lies on the slab, and holds its Ru by only one carbon, so it's well on the way to splitting."]}, "run_times": ["a search for a fragment's poses with the learned potential PET-MAD (135 atoms): 2,777 s on 16 vCPUs (AMD EPYC).", "a search for a step's saddles with the learned potential PET-MAD, 2 runs (136 atoms): 7,600 to 8,289 s each on 16 vCPUs (AMD EPYC, Intel Xeon).", "rev-vdW-DF2 search for a saddle and its ends in our DFT code, with the learned potential PET-MAD choosing the steps, 2 runs (136 atoms): 12,732 to 15,424 s each on 16 vCPUs (AMD EPYC, Intel Xeon).", "rev-vdW-DF2 relaxation of a slab in our DFT code (100 atoms): 60 s on 16 vCPUs (AMD EPYC).", "rev-vdW-DF2 single point on a slab in our DFT code, with a search for lower electronic states, 3 runs (100 to 136 atoms): 44 to 798 s each on 16 vCPUs (AMD EPYC, Intel Xeon).", "r²SCAN+rVV10 single point on a slab in our DFT code, with a search for lower electronic states, 2 runs (100 to 136 atoms): 226 to 492 s each on 16 vCPUs (AMD EPYC, Intel Xeon).", "optB88-vdW single point on a slab in our DFT code, with a search for lower electronic states, 2 runs (100 to 136 atoms): 54 to 174 s each on 16 vCPUs (AMD EPYC, Intel Xeon).", "RPBE single point on a slab in our DFT code, with a search for lower electronic states, 2 runs (100 to 136 atoms): 59 to 138 s each on 16 vCPUs (Intel Xeon).", "searches for saddles and their ends with a learned potential, and not DFT (136 atoms): 25 s on one shared H100.", "rev-vdW-DF2 relaxation of a held top in our DFT code, with the learned potential PET-MAD choosing the steps (136 atoms): 222 s on 16 vCPUs (Intel Xeon).", "rev-vdW-DF2 force constants of an adsorbate by finite differences in our DFT code, 6 runs (136 atoms): 1,288 to 3,608 s each on 16 vCPUs (AMD EPYC, Intel Xeon)."]}